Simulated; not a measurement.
{"formula": "YCo4Al8", "space_group": "I4/mmm", "property": "magnetic ground state among collinear orders", "method": {"name": "r²SCAN", "program": "dft", "known_error": "On metals of V to Ni other than oxides and halides in our tests, it told rightly whether a magnet has a net moment or is an antiferromagnet in 82 of 96, made strong magnets' net moments 14% too large on average, and gave moments to 13 of 22 that have no magnetic order. Its competing phases and elements may have used any of our builds. Put on one zero, their energies agreed within 0.13 meV per atom in nine of ten, but about one magnetic run in fifty ended in another state."}, "notes": ["The moments are spins alone, and a site's is that within a sphere whose radius is about 0.4 of its atom's shortest bond.", "Moments that are too large can reverse the polarisation's sign, as they do in iron.", "r²SCAN puts the magnetic metals Cr, Fe and Co too low in energy beside many of their compounds, so one that has been made can seem unstable, most of all where that element is among its competing phases.", "In our tests r²SCAN made most magnetic metals' net moments too large, a few by over half. A weak moment can be several times too large, and even a large one may not be real."], "caution": "Some of these results are doubtful; see the notes after them.", "structure": {"cell": {"a": 8.576, "c": 4.983}, "sites": [["Y", "2a", 0, 0, 0], ["Co", "8f", 0.25, 0.25, 0.25], ["Al", "8i", 0.3433, 0, 0], ["Al", "8j", 0.2793, 0.5, 0]], "relaxed_in": "r²SCAN", "starting_structure": "a calculated one from the Alexandria database"}, "values": {"magnetic_order": "ferromagnetic", "kind_of_order_is_decided_in_this_method": false, "net_moment_μB_per_formula_unit": 2.98, "magnetisation_T": 0.19, "site_moments_μB": {"Y": -0.05, "Co": 0.84}, "spin_polarisation_at_fermi_level_percent": -24, "list_of_orders": [{"order": "parallel spins", "energy_meV_per_magnetic_atom": 0}, {"order": "spins opposed in none of the Co–Co pairs at 2.49 Å, half at 4.29 Å and all at 6.06 Å", "energy_meV_per_magnetic_atom": 4.6}, {"order": "spins opposed in none of the Co–Co pairs at 2.49 Å, all at 4.29 Å and none at 6.06 Å (1.1 μB on Co)", "energy_meV_per_magnetic_atom": 15.4}, {"order": "spins opposed in half of the Co–Co pairs at 2.49 Å, half at 4.29 Å and half at 6.06 Å", "energy_meV_per_magnetic_atom": 37}, {"order": "spins opposed in all of the Co–Co pairs at 2.49 Å, half at 4.29 Å and all at 6.06 Å (0.5 μB on Co)", "energy_meV_per_magnetic_atom": 41}]}, "ground_state": {"method": "r²SCAN", "program": "dft", "energy_above_hull_meV_per_atom": 47}, "notes_on_the_results": {"notes": ["By their coarse meshes of k-points, the list's energies can be several meV off.", "The polarisation is averaged over about 0.1 eV, and is negative since it favours the minority spin.", "The magnetic order is undecided, since the lowest states are too close to rank with confidence. One of them has a net moment of 0.9 μB per formula unit, and the values are for another.", "This is the lowest state found from 12 collinear starts. The list's distances and energies, per Co, are from rougher runs with fewer k-points, on the structure relaxed from parallel spins. With the two compared states relaxed and with the full k-points, the best other state lies 2.1 meV per Co higher. The list leaves out further states, from +42 up."]}}